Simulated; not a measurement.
{"formula": "CaLaAgSi3", "space_group": "Fmmm", "property": "plasma frequency and Fermi velocity", "method": {"name": "r²SCAN", "program": "The DFT code and BoltzTraP2 26.3.1", "known_error": "In our tests on 28 metals, its plasma frequencies missed the measured ones by 13% in the median and were mostly too high, most of all in the magnets Fe and FeSn, at 1.7 and 2.6 times the measured."}, "notes": ["BoltzTraP2 interpolated the bands from 320 irreducible k-points. The sums over the Fermi surface are at 300 K, without spin–orbit coupling. The plasma frequency is Drude's, unscreened. All electrons are taken to have one mean free path λ, which isn't calculated. Correlations that make electrons heavier are left out."], "structure": {"cell": {"a": 8.412, "b": 8.799, "c": 14.376}, "sites": [["Ca", "8h", 0, 0.2452, 0], ["La", "8f", 0.25, 0.25, 0.25], ["Ag", "8i", 0, 0, 0.3385], ["Si", "8i", 0, 0, 0.1644], ["Si", "16n", 0.2431, 0, 0.0817]], "relaxed_in": "r²SCAN", "starting_structure": "a calculated one from the Open Quantum Materials Database"}, "values": {"plasma_frequency_eV": 2.72, "rms_fermi_velocity_1e5_m_per_s": 3.58, "resistivity_times_mean_free_path_1e-16_ohm_m2": 25.8, "lowest_plasma_frequency_eV": 2.09, "highest_plasma_frequency_eV": 3.36, "resistivity_times_mean_free_path_along_best_axis_1e-16_ohm_m2": 17.2, "resistivity_times_mean_free_path_along_worst_axis_1e-16_ohm_m2": 40.5}, "ground_state": {"method": "r²SCAN", "program": "dft", "energy_above_hull_meV_per_atom": 37, "magnetic_order": "none"}, "notes_on_the_results": {"notes": ["The plasma frequency is 3.36 eV along a, 2.55 along c and 2.09 along b, with a root mean square of 2.72. On their own k-mesh, these sums have 0.49 states per eV and atom at the Fermi level.", "The resistivity times λ is 17.2 × 10⁻¹⁶ Ω m² along a, 30.0 along c and 40.5 along b, with a harmonic mean of 25.8.", "The remaining notes are on the crystal's structure and ground state.", "The crystal lies 37 meV per atom above another structure of this formula, one from OQMD in space group Fmmm too but with its atoms arranged differently."]}, "run_times": {"this_property": ["r²SCAN single point with band energies, 5 runs (12 atoms, 192 k-points): from 10 s (bands at 62 k-points) to 24 s (bands at 320 k-points) on 16 vCPUs (AMD EPYC), summing to 98 s.", "BoltzTraP2, band interpolation and Boltzmann transport, 3 runs (12 atoms, 4 bands): from 2 s (62 irreducible k-points) to 3 s (320 irreducible k-points) on 4 vCPUs (Intel Xeon), summing to 8 s.", "Together these used 27 vCPU-minutes."]}}